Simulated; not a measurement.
{"formula": "MoCrNiRu", "space_group": "Pmmm", "property": "magnetic ordering temperature, exchange couplings and magnons", "method": {"name": "r²SCAN linear response, with a classical Monte Carlo", "program": "The DFT code and UppASD 6.0.2"}, "notes": ["The spins are turned slightly, with all the electrons free to relax, and the energy is mapped on E = −Σ J e·e over pairs of unit vectors, so a positive J favours parallel spins.", "The Curie–Weiss temperature is much rougher than an ordering temperature, and can have the wrong sign where couplings compete.", "A coupling's neighbours are the number of such pairs that an atom of its first site has, on average.", "The remaining notes are on the crystal's structure and ground state.", "r²SCAN puts the magnetic metals Cr, Fe and Co too low in energy beside many of their compounds, so one that has been made can seem unstable, most of all where that element is among its competing phases.", "r²SCAN can give a metal moments that are too large, or that the real one lacks, and can choose the wrong order."], "caution": "Some of these results are doubtful; see the notes after them.", "values": {"neel_temperature_K": 440, "mean_field_temperature_K": 531, "curie_weiss_temperature_K": 482, "model_keeps_the_order": true, "magnon_bandwidth_meV": 376, "fastest_magnon_speed_km_per_s": 32, "slowest_magnon_speed_km_per_s": 16, "mean_spins_with_what_they_induce_μB": {"Cr": 1.19}, "chief_couplings": [{"pair": "Cr–Cr", "distance_Å": 3.67, "neighbours": 2, "spins": "opposed", "J_meV": 4.7}, {"pair": "Cr–Cr", "distance_Å": 3.72, "neighbours": 2, "spins": "opposed", "J_meV": 1.7}, {"pair": "Cr–Cr", "distance_Å": 3.78, "neighbours": 2, "spins": "opposed", "J_meV": -10.5}, {"pair": "Cr–Cr", "distance_Å": 5.23, "neighbours": 4, "spins": "parallel", "J_meV": 3.6}, {"pair": "Cr–Cr", "distance_Å": 5.27, "neighbours": 4, "spins": "parallel", "J_meV": 15.7}, {"pair": "Cr–Cr", "distance_Å": 5.31, "neighbours": 4, "spins": "parallel", "J_meV": 10.0}, {"pair": "Cr–Cr", "distance_Å": 7.34, "neighbours": 2, "spins": "parallel", "J_meV": 3.1}]}, "structure": {"cell": {"a": 3.784, "b": 3.668, "c": 3.723}, "sites": [["Mo", "1a", 0, 0, 0], ["Cr", "1f", 0.5, 0.5, 0], ["Ni", "1d", 0.5, 0, 0.5], ["Ru", "1g", 0, 0.5, 0.5]], "relaxed_in": "r²SCAN", "starting_structure": "a calculated one from the Alexandria database"}, "ground_state": {"method": "r²SCAN", "program": "dft", "energy_above_hull_meV_per_atom": 109, "magnetic_order": "antiferromagnetic"}, "notes_on_the_results": {"notes": ["In this calculation it is a metal.", "All of one atom's couplings add up to: Cr +137 meV. In such a sum each counts as positive where it favours this order. The model fades them out between 12 and 24 Å, and each sum is of the faded ones, though the chief couplings are given whole. In the model, parallel spins lie 6.4 meV per spin above this order, with the structure held.", "In the model this order is stable against every small turn, so no spiral, canting or other order lies lower.", "Moments this small change their size as they turn, which the model leaves out, so the temperatures may be wrong by a factor of two or more. Couplings that oppose this order cancel 31% of those that favour it. The Monte Carlo's figure is sensitive to errors in that share.", "The magnons are from linear spin-wave theory without anisotropy. The higher magnons would be broadened by the electrons' spin flips. The model holds these small moments at a fixed size, so its magnons may be far off.", "The response is on a k-mesh of 1,000 points, with a smearing of 0.1 eV.", "A metal's distant couplings converge slowly. In our test on 142 metals of up to 16 atoms, by the force theorem, a k-mesh 1.5 times as fine, with the couplings faded out by 36 Å, changed the mean-field temperature by a median 1%. It changed those stiffnesses and magnon speeds that we would give as values by a median 3%, and one in ten by over 14%, and it reversed the order's stability against small turns in 9 of the metals."]}, "run_times": {"this_property": ["r²SCAN single point (8 atoms, 5×5×5 k-mesh, spin-polarised, light settings): 13 s on 4 vCPUs (Intel Xeon).", "r²SCAN single point with exchange couplings (8 atoms, 10×10×10 k-mesh, spin-polarised): 20 min on 8 vCPUs (Intel Xeon).", "UppASD, classical Heisenberg Monte Carlo temperature scan with the model's ground state and spin waves (2 spins and 1,128 couplings per cell, supercells of some thousands of spins): 4.5 min on 4 vCPUs (AMD EPYC).", "Together these used 2.9 vCPU-hours."]}}